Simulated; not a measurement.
{"formula": "Cu3MgFe4O12", "space_group": "Im-3", "property": "Bader charges", "method": {"name": "r²SCAN+U (U = 3 eV on Cu and 2.5 eV on Fe), with Bader's analysis of the density", "program": "our DFT code", "known_error": "In our tests on over 100 crystals, our DFT code's and VASP's mean charges of an element differed by 0.01 e in the median, and by about 0.3 e at most, in perchlorates, where our DFT code's match a calculation with all the electrons."}, "notes": ["A Bader charge is not an oxidation state: in a salt it's usually smaller, and in an alloy it also counts how the atoms share the space.", "Our own script averages the atoms' charges, and gives any maximum of the density on a bond between two like atoms of a non-metal or metalloid to those atoms.", "Electrons between the atoms, as in an electride, count as an atom's unless the density has a maximum there.", "The remaining notes are on the crystal's structure and ground state.", "r²SCAN+U can choose the wrong magnetic order, or give one to a crystal that really has none."], "caution": "The crystal's structure or ground state is in some doubt; see the notes after the results.", "values": {"mean_charges_e": {"Cu": 1.29, "Mg": 1.8, "Fe": 1.96, "O": -1.13}, "mean_basin_volumes_Å3": {"Cu": 8.9, "Mg": 5.8, "Fe": 7.1, "O": 11.2}}, "structure": {"cell": {"a": 7.309}, "sites": [["Cu", "6b", 0, 0.5, 0.5], ["Mg", "2a", 0, 0, 0], ["Fe", "8c", 0.25, 0.25, 0.25], ["O", "24g", 0, 0.168, 0.3096]], "relaxed_in": "r²SCAN+U (U = 3 eV on Cu and 2.5 eV on Fe)", "starting_structure": "a calculated one from the Alexandria database"}, "ground_state": {"method": "r²SCAN+U", "program": "our DFT code", "energy_above_hull_meV_per_atom": 140, "magnetic_order": "ferrimagnetic"}, "notes_on_the_results": {"notes": ["The remaining notes are on the crystal's structure and ground state.", "In its magnetic order, a distortion strains the crystal by up to 0.4% and shifts atoms by up to 0.03 Å, which is averaged out in the structure that is given.", "The crystal comes out as a metal with its U, which suits insulators: a U favours moments, and an order of charges or orbitals that would open a gap can be missed."]}, "run_times": {"this_property": ["Our DFT code, r²SCAN+U single point with Bader charges (20 atoms, 8×8×8 k-mesh, spin-polarised): 59 s on 16 vCPUs (AMD EPYC)."]}}